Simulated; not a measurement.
{"material": "amorphous ZrO₂", "defect": "interstitial Ni", "method": "These results are calculated by density functional theory, in the hybrid HSE06 unless a key names another functional. The film is modelled by 6 periodic cells, with no surface, which were chosen from 12 for a low energy and a wide gap. First the learned potential PET-MAD-S 1.6 quenched them from the melt at about 70 K/ps, with springs to keep hot anions from pairing. r²SCAN then aged each by keeping whichever of over 100 local disturbances lowered it, and r²SCAN+rVV10 relaxed it to zero stress. Plain r²SCAN then relaxed its atoms once more. Each site is a random hollow of a cell. The film only relaxes about the defect, and isn't melted or annealed with it, so an impurity that was there during growth may be bonded otherwise. The search can move the defect by a bond or more, and to another place at each charge. Our plane-wave PAW DFT code relaxed each charge at fixed volume and spin, first in r²SCAN (500 eV) from distorted starts and from the neighbouring charges' structures, and then in HSE06 (450 eV) from the best of those, and at some sites also from the bond that two holes make in the cell with nothing added, at Γ. Spin–orbit coupling and zero-point motion are left out. Charged cells have Kumagai and Oba's correction, and vertical levels that of Gake et al., both in our own code, with the film's dielectric constants from perturbation theory in r²SCAN, at Γ in one to three of its cells. A carrier that is trapped away from the defect gets a point charge of its own, even in a neutral cell. Where such a neutral has one pair and no spin, the defect's point charge is shifted by the dipole of the ions' moves. With a distant carrier the correction is rough, and can be off by more than the error stated below.", "known_error": "In our tests, mostly on vacancies, H and main-group guests in oxides and nitrides, a site's thermodynamic level in HSE06 moved by 0.05 eV in VASP at the same structures (root mean square), by 0.2 in a cell four times as large, and by 0.2 with 60% more starts, which moved a mean of six sites by 0.1. Most hardly moved, and a few by 1 eV or more. Those starts moved HSE06's vertical levels by 0.4 eV, and formation energies in both HSE06 and r²SCAN by 0.2, apart from two sites in Si₃N₄. Where we compared them, HSE06's gaps of such cells lay from about 1.5 eV under measured ones (SiO₂ and AlN) to about 1 over (Nb₂O₅), so whether a level near an edge is in a real film's gap isn't settled.", "check_against_measurements": "In HSE06, eleven vertical levels in amorphous oxides were 0.9 eV from measured absorption, photoemission and detrapping energies (root mean square), which misses our bar of 0.6, though an absorption also has the attraction that these leave out. The error in a change was 1.2 eV, against 2.1 for predicting none. HSE06's thermodynamic levels in two silicate glasses failed against redox potentials in melts: under 80% of pairs were in order, and changes were worse than predicting none. A melt compensates each charge and these cells don't, and the errors follow the defect's charge, by about 1 eV for each unit.", "definitions": "A level is the Fermi level at which two relaxed charges are equal in energy, whatever barrier lies between them. A vertical level keeps the atoms of its first charge, and has no attraction between electron and hole. Each method's edges are its own highest filled and lowest empty levels of the same cell with nothing added. They can be tail states, and they and the film's own traps can lie on the miscoordinated atoms that a fast quench leaves. U is the level at which a charge gains an electron less that at which it loses one. It is given only at sites where every carrier is on or beside the defect, and the spin on the Ni changes in both steps with no bond between anions made or broken, so its mean needn't be the difference of the mean levels. A carrier counts as spread if under about half of it lies in a sphere of 15 atoms' volume. So small a cell can't hold a shallow, hydrogen-like state. A state with no unpaired electron is spin-restricted. Some vertical levels' final states were also tried with two unpaired electrons, of parallel or opposed spins, and the lowest that is on or beside the defect counts. Each method has its own state of each charge, which is the lowest that it found before any correction, except that one with a spread carrier has to be 0.7 eV lower to count, and one with a carrier trapped elsewhere 0.5 eV. Charges that weren't tried can be lower, as the film itself can trap further carriers. A bond is any contact within 0.45 Å of the covalent radii's sum that no third atom bridges at over 80°. But two cations, or two anions, that have two N or O neighbours in common count as bonded only if they share a filled orbital near the gap. Formation energies have the Fermi level at the method's own valence edge, and exchange atoms with fcc Ni. They leave out what the glass itself gained, where undoing the defect shows a gain. If the Ni held all the change, its formal valence would be the charge. An atom's spin or share is that in its Voronoi cell. Where a state lists contacts between the film's cations, two that have an N or O neighbour in common appear only if they share a filled orbital near the gap. A real bond can be missing from that list.", "charges_tried": ["+4", "+3", "+2", "+1", "0"], "site": "4 of 6", "place_angstrom": [2.22, 5.0, 2.22], "the_host_cells_atoms_by_number_of_bonds_in_r2scan": {"O": {"2": 1, "3": 39, "4": 31, "5": 1}, "Zr": {"5": 1, "6": 10, "7": 18, "8": 6, "9": 1}}, "structure_before_relaxing_made_from_the_r2scan_host": {"lattice_angstrom": [[11.041, -0.107, 0.122], [-0.105, 10.782, 0.028], [0.122, 0.026, 10.953]], "positions_angstrom": {"O1": [5.51, 8.08, 8.32], "O2": [8.86, 9.59, 6.84], "O3": [7.61, 2.28, 3.08], "O4": [1.16, 2.98, 8.62], "O5": [11.15, 0.5, 3.02], "O6": [10.38, 8.75, 3.16], "O7": [1.52, 3.02, 2.98], "O8": [6.47, 6.99, 5.69], "O9": [3.62, 4.67, 4.07], "O10": [1.68, 5.75, 6.64], "O11": [10.13, 2.62, 3.97], "O12": [0.01, 10.02, 5.31], "O13": [8.97, 2.96, 6.81], "O14": [3.44, 6.19, 1.74], "O15": [5.95, 10.81, 1.0], "O16": [10.96, 1.45, 0.61], "O17": [1.36, 7.7, 2.43], "O18": [6.65, 10.37, 7.87], "O19": [3.98, 9.47, 10.57], "O20": [6.3, 4.5, 7.44], "O21": [0.98, 7.93, 10.6], "O22": [0.72, 5.46, 1.34], "O23": [4.55, 5.43, 10.55], "O24": [4.47, 9.23, 6.11], "O25": [5.47, 8.26, 1.84], "O26": [9.02, 11.32, 9.09], "O27": [6.74, 1.75, 6.03], "O28": [7.2, 5.17, 1.77], "O29": [3.93, 6.95, 5.13], "O30": [5.68, 6.32, 3.46], "O31": [2.52, 0.99, 10.52], "O32": [7.64, -1.32, 10.39], "O33": [5.76, 2.84, 0.75], "O34": [9.82, 8.29, 8.94], "O35": [1.56, 7.88, 5.03], "O36": [2.75, 9.08, 8.3], "O37": [1.91, 10.08, 1.52], "O38": [4.08, 3.5, 6.29], "O39": [7.22, 4.72, 9.86], "O40": [0.88, 5.55, 4.19], "O41": [8.94, 8.22, 0.98], "O42": [7.56, 8.13, 3.37], "O43": [6.88, 9.59, 5.28], "O44": [6.84, 4.45, 4.73], "O45": [9.06, 0.79, 5.12], "O46": [0.67, 7.89, 7.31], "O47": [8.34, 10.53, 2.71], "O48": [5.5, -0.41, 3.36], "O49": [9.83, 6.15, 10.54], "O50": [5.21, 0.97, 9.47], "O51": [3.99, 3.34, 8.91], "O52": [4.86, 1.91, 4.15], "O53": [9.47, 3.35, 9.7], "O54": [9.57, 6.08, 2.7], "O55": [1.84, 5.56, 9.3], "O56": [7.26, 2.23, 8.6], "O57": [9.19, 7.46, 5.36], "O58": [6.47, 7.07, 10.67], "O59": [8.13, 1.59, 0.54], "O60": [2.18, 0.72, 4.27], "O61": [10.13, 5.5, 7.65], "O62": [3.83, 1.21, 1.72], "O63": [4.37, 0.84, 7.04], "O64": [9.39, 4.86, 4.84], "O65": [3.43, 8.74, 3.34], "O66": [2.5, 3.34, 0.59], "O67": [1.54, 2.87, 5.88], "O68": [10.7, 0.94, 7.19], "O69": [9.55, 3.51, 1.63], "O70": [7.68, 6.7, 8.24], "O71": [0.52, 10.59, 9.18], "O72": [4.08, 5.98, 7.49], "Zr73": [10.72, 9.62, 7.65], "Zr74": [2.8, 7.58, 6.77], "Zr75": [7.3, 9.25, 1.59], "Zr76": [3.0, 2.78, 4.47], "Zr77": [8.45, 4.33, 8.25], "Zr78": [0.15, 6.69, 9.0], "Zr79": [5.44, 2.51, 7.7], "Zr80": [7.26, 0.61, 10.04], "Zr81": [8.38, 7.53, 10.12], "Zr82": [1.66, 1.44, 1.62], "Zr83": [7.89, 3.7, 0.48], "Zr84": [10.78, 4.38, 3.03], "Zr85": [10.85, 1.71, 9.5], "Zr86": [5.32, 11.05, 5.41], "Zr87": [4.04, 9.83, 1.67], "Zr88": [5.87, 1.57, 2.38], "Zr89": [5.1, 5.24, 5.52], "Zr90": [5.41, 8.26, 4.19], "Zr91": [10.85, 6.29, 5.84], "Zr92": [1.23, 9.45, 3.61], "Zr93": [1.96, 9.71, 10.28], "Zr94": [7.88, 6.15, 3.91], "Zr95": [2.4, 4.1, 7.58], "Zr96": [9.0, 9.47, 4.52], "Zr97": [2.4, 5.25, 0.23], "Zr98": [5.48, 6.19, 1.32], "Zr99": [2.59, 6.54, 3.58], "Zr100": [8.26, 3.01, 4.91], "Zr101": [0.26, 1.38, 5.06], "Zr102": [9.49, 1.45, 2.2], "Zr103": [7.15, 8.35, 7.05], "Zr104": [4.1, 2.28, 10.67], "Zr105": [10.69, 7.28, 1.55], "Zr106": [8.44, 0.9, 7.16], "Zr107": [4.62, 9.93, 8.41], "Zr108": [5.67, 6.0, 8.92], "Ni109": [2.22, 5.0, 2.22]}}, "gap_in_hse06_ev": 4.98, "gap_in_r2scan_ev": 3.82, "levels": [{"charges": "+4/+3", "above_valence_edge_in_hse06_ev": 0.94, "below_conduction_edge_in_hse06_ev": 4.04, "above_valence_edge_in_r2scan_ev": -0.21, "notes_on_hse06": ["Here a carrier lies mainly on the film's atoms beyond the defect's first neighbours at charge +4, in a trap that the film has anyway or that the defect made."]}, {"charges": "+3/+2", "above_valence_edge_in_hse06_ev": 0.75, "below_conduction_edge_in_hse06_ev": 4.23, "above_valence_edge_in_r2scan_ev": 0.46}, {"charges": "+2/+1", "above_valence_edge_in_hse06_ev": 2.8, "below_conduction_edge_in_hse06_ev": 2.18, "above_valence_edge_in_r2scan_ev": 1.96}, {"charges": "+1/0", "above_valence_edge_in_hse06_ev": 3.8, "below_conduction_edge_in_hse06_ev": 1.18, "above_valence_edge_in_r2scan_ev": 2.58}, {"charges": "+4/+2", "above_valence_edge_in_hse06_ev": 0.84, "below_conduction_edge_in_hse06_ev": 4.13, "above_valence_edge_in_r2scan_ev": 0.12, "notes_on_hse06": ["Here a carrier lies mainly on the film's atoms beyond the defect's first neighbours at charge +4, in a trap that the film has anyway or that the defect made."]}], "vertical_levels": [{"from_charge": "+3", "to_charge": "+2", "above_valence_edge_in_hse06_ev": 2.07, "below_conduction_edge_in_hse06_ev": 2.91}, {"from_charge": "+2", "to_charge": "+3", "above_valence_edge_in_hse06_ev": -0.46, "below_conduction_edge_in_hse06_ev": 5.44, "notes_on_hse06": ["Here it lies within the valence band."]}, {"from_charge": "+2", "to_charge": "+1", "above_valence_edge_in_hse06_ev": 3.93, "below_conduction_edge_in_hse06_ev": 1.04}, {"from_charge": "+1", "to_charge": "+2", "above_valence_edge_in_hse06_ev": 1.33, "below_conduction_edge_in_hse06_ev": 3.65}, {"from_charge": "0", "to_charge": "+1", "above_valence_edge_in_hse06_ev": 2.6, "below_conduction_edge_in_hse06_ev": 2.37}], "u_by_charge_in_hse06_ev": {"+2": 2.05, "+1": 1.01}, "states_in_hse06": [{"charge": "+4", "unpaired_electrons": 2, "carriers": "some trapped elsewhere in the film", "lowest_of_the_charges_tried_at_fermi_levels": "below 0.84 eV", "formation_energy_in_r2scan_ev": -2.79, "correction_included_in_hse06_ev": 1.9, "bonds_of_the_added_Ni": "O at 1.99, O at 2.00, O at 2.01, O at 2.03, O at 2.06 Å", "new_bonds_between_anions": ["O6–O17 at 1.46 Å"], "atoms_with_most_spin": [{"atom": "Ni109", "spin": 1.7}], "trapped_pairs": [{"what": "two holes, in a new bond", "mainly_on": [{"atom": "O6", "from_the_added_atom_angstrom": 5.8, "bonds": "O at 1.46, Zr at 2.13, Zr at 2.18, Zr at 2.73 Å"}, {"atom": "O17", "from_the_added_atom_angstrom": 4.4, "bonds": "O at 1.46, Zr at 2.09, Zr at 2.25, Zr at 2.36 Å"}]}], "other_minima": [{"uncorrected_energy_over_this_in_hse06_ev": 0.63, "unpaired_electrons": 2}, {"uncorrected_energy_over_this_in_hse06_ev": 0.78, "unpaired_electrons": 2}], "unpaired_electrons_tried_in_either_method": [0, 2, 4], "starts": {"HSE06": 4, "r²SCAN": 26}, "largest_force_ev_per_angstrom": 0.021, "relaxed_positions_of_atoms_that_moved_over_0.15_angstrom": {"O1": [5.4, 8.15, 8.42], "O2": [8.84, 9.5, 6.98], "O3": [7.66, 2.07, 3.19], "O5": [11.28, 0.51, 3.14], "O6": [10.9, 8.6, 2.89], "O7": [1.82, 2.94, 2.92], "O10": [1.74, 5.7, 6.5], "O14": [3.34, 6.11, 1.83], "O15": [6.03, 10.98, 1.1], "O16": [10.83, 1.33, 0.7], "O17": [0.99, 7.81, 2.55], "O19": [3.97, 9.67, 10.53], "O21": [1.2, 7.68, 10.63], "O23": [4.38, 5.79, 10.48], "O24": [4.8, 9.23, 6.14], "O26": [8.99, 11.49, 9.24], "O31": [2.34, 1.09, 10.5], "O32": [7.62, -1.16, 10.5], "O33": [4.98, 3.51, 1.25], "O34": [10.0, 8.27, 9.11], "O43": [7.03, 9.7, 5.27], "O46": [0.62, 7.75, 7.29], "O47": [8.61, 10.39, 2.72], "O49": [9.64, 6.12, 10.56], "O50": [5.2, 1.17, 9.5], "O55": [1.71, 5.55, 9.09], "O57": [9.41, 7.51, 5.16], "O59": [7.47, 2.25, 0.54], "O60": [2.27, 0.65, 4.5], "O61": [10.01, 5.48, 7.55], "O66": [2.39, 3.64, 0.41], "O68": [10.71, 0.83, 7.3], "O69": [9.65, 3.4, 1.68], "O70": [7.61, 6.94, 8.25], "Zr74": [2.79, 7.45, 6.87], "Zr76": [3.07, 2.66, 4.63], "Zr77": [8.4, 4.19, 8.19], "Zr78": [-0.04, 6.56, 8.89], "Zr80": [7.22, 0.82, 10.1], "Zr81": [8.27, 7.8, 10.06], "Zr83": [8.31, 4.15, 0.36], "Zr85": [10.96, 1.62, 9.54], "Zr86": [5.44, 11.11, 5.33], "Zr88": [5.87, 1.93, 2.21], "Zr92": [1.48, 9.61, 3.8], "Zr97": [2.27, 5.65, 0.03], "Zr99": [2.62, 6.58, 3.72], "Zr101": [0.22, 1.35, 5.21], "Zr102": [9.56, 1.43, 2.38], "Zr103": [6.9, 8.47, 7.03], "Zr104": [3.89, 2.41, 10.61], "Zr105": [10.55, 7.15, 1.3], "Ni109": [3.26, 4.08, 2.16]}}, {"charge": "+3", "unpaired_electrons": 1, "carriers": "on or beside the defect", "formation_energy_in_r2scan_ev": -3.0, "correction_included_in_hse06_ev": 1.21, "bonds_of_the_added_Ni": "O at 1.84, O at 1.84, O at 1.85, O at 1.90, O at 2.06 Å", "atoms_with_most_spin": [{"atom": "Ni109", "spin": 0.93}], "other_minima": [{"uncorrected_energy_over_this_in_hse06_ev": 0.24, "unpaired_electrons": 1}, {"uncorrected_energy_over_this_in_hse06_ev": 0.36, "unpaired_electrons": 3}, {"uncorrected_energy_over_this_in_hse06_ev": 1.65, "unpaired_electrons": 1, "carriers": "some trapped elsewhere in the film"}, {"uncorrected_energy_over_this_in_hse06_ev": 2.81, "unpaired_electrons": 3, "carriers": "some trapped elsewhere in the film"}], "unpaired_electrons_tried_in_either_method": [1, 3], "starts": {"HSE06": 5, "r²SCAN": 25}, "largest_force_ev_per_angstrom": 0.016, "relaxed_positions_of_atoms_that_moved_over_0.15_angstrom": {"O1": [5.47, 8.18, 8.45], "O2": [8.84, 9.52, 7.02], "O3": [7.63, 2.16, 3.19], "O7": [1.88, 2.93, 2.88], "O9": [3.57, 4.49, 3.94], "O14": [3.46, 5.9, 1.86], "O15": [5.98, 10.97, 1.07], "O16": [10.82, 1.35, 0.65], "O19": [3.95, 9.67, 10.53], "O21": [1.2, 7.71, 10.63], "O23": [4.37, 5.91, 10.48], "O24": [4.76, 9.21, 6.15], "O26": [8.98, 11.48, 9.23], "O31": [2.33, 1.13, 10.52], "O32": [7.6, -1.15, 10.46], "O33": [4.95, 3.44, 1.3], "O34": [10.03, 8.27, 9.11], "O43": [7.02, 9.64, 5.24], "O49": [9.58, 6.07, 10.51], "O50": [5.2, 1.17, 9.5], "O55": [1.7, 5.5, 9.18], "O58": [6.63, 6.97, 10.74], "O59": [7.56, 2.21, 0.58], "O66": [2.47, 3.73, 0.52], "O70": [7.64, 6.91, 8.26], "Zr76": [3.06, 2.55, 4.66], "Zr78": [-0.04, 6.56, 8.94], "Zr80": [7.23, 0.84, 10.12], "Zr81": [8.33, 7.8, 10.07], "Zr82": [1.57, 1.27, 1.59], "Zr83": [8.34, 4.22, 0.35], "Zr86": [5.48, 11.08, 5.36], "Zr88": [5.86, 1.85, 2.26], "Zr97": [2.26, 5.8, 0.07], "Zr103": [6.97, 8.47, 7.02], "Zr104": [3.9, 2.4, 10.64], "Ni109": [3.19, 4.05, 2.19]}}, {"charge": "+2", "unpaired_electrons": 2, "carriers": "on or beside the defect", "lowest_of_the_charges_tried_at_fermi_levels": "above 0.84 eV and below 2.80 eV", "formation_energy_in_r2scan_ev": -2.54, "correction_included_in_hse06_ev": 0.67, "bonds_of_the_added_Ni": "O at 1.99, O at 2.00, O at 2.01, O at 2.02, O at 2.06 Å", "atoms_with_most_spin": [{"atom": "Ni109", "spin": 1.7}], "other_minima": [{"uncorrected_energy_over_this_in_hse06_ev": 0.27, "unpaired_electrons": 0}], "unpaired_electrons_tried_in_either_method": [0, 2], "starts": {"HSE06": 2, "r²SCAN": 19}, "largest_force_ev_per_angstrom": 0.02, "relaxed_positions_of_atoms_that_moved_over_0.15_angstrom": {"O2": [8.83, 9.51, 7.0], "O3": [7.6, 2.17, 3.19], "O7": [1.74, 3.0, 2.9], "O14": [3.46, 5.96, 1.84], "O15": [5.95, 10.96, 1.05], "O16": [10.81, 1.36, 0.65], "O19": [3.94, 9.64, 10.55], "O21": [1.16, 7.71, 10.64], "O23": [4.4, 5.85, 10.47], "O24": [4.75, 9.21, 6.15], "O26": [8.98, 11.46, 9.22], "O31": [2.31, 1.07, 10.54], "O32": [7.61, -1.16, 10.45], "O33": [5.03, 3.33, 1.2], "O34": [10.0, 8.27, 9.09], "O49": [9.58, 6.06, 10.51], "O50": [5.2, 1.14, 9.5], "O55": [1.71, 5.53, 9.15], "O58": [6.6, 7.0, 10.72], "O59": [7.7, 2.12, 0.59], "O66": [2.43, 3.67, 0.4], "O70": [7.63, 6.89, 8.25], "Zr76": [3.01, 2.62, 4.63], "Zr78": [-0.03, 6.57, 8.96], "Zr80": [7.24, 0.83, 10.12], "Zr81": [8.33, 7.77, 10.07], "Zr82": [1.54, 1.3, 1.64], "Zr83": [8.34, 4.2, 0.35], "Zr88": [5.83, 1.8, 2.29], "Zr97": [2.27, 5.68, 0.08], "Zr103": [6.96, 8.45, 7.02], "Zr104": [3.87, 2.36, 10.64], "Ni109": [3.33, 3.99, 2.15]}}, {"charge": "+1", "unpaired_electrons": 1, "carriers": "on or beside the defect", "lowest_of_the_charges_tried_at_fermi_levels": "above 2.80 eV and below 3.80 eV", "formation_energy_in_r2scan_ev": -0.58, "correction_included_in_hse06_ev": 0.26, "bonds_of_the_added_Ni": "O at 1.94, O at 1.97, O at 2.00, O at 2.06 Å", "atoms_with_most_spin": [{"atom": "Ni109", "spin": 0.91}], "other_minima": [{"uncorrected_energy_over_this_in_hse06_ev": 0.11, "unpaired_electrons": 1}], "unpaired_electrons_tried_in_either_method": [1, 3], "starts": {"HSE06": 2, "r²SCAN": 17}, "largest_force_ev_per_angstrom": 0.039, "relaxed_positions_of_atoms_that_moved_over_0.15_angstrom": {"O21": [1.12, 7.81, 10.61], "O23": [4.49, 5.64, 10.5], "O66": [2.55, 3.51, 0.53], "Zr76": [3.02, 2.65, 4.6], "Zr97": [2.35, 5.48, 0.13], "Ni109": [3.12, 4.14, 2.31]}}, {"charge": "0", "unpaired_electrons": 0, "carriers": "on or beside the defect", "lowest_of_the_charges_tried_at_fermi_levels": "above 3.80 eV", "formation_energy_in_r2scan_ev": 2.0, "bonds_of_the_added_Ni": "O at 1.88, O at 1.90, Zr at 2.69 Å", "other_minima": [{"uncorrected_energy_over_this_in_hse06_ev": 0.29, "unpaired_electrons": 0}, {"uncorrected_energy_over_this_in_hse06_ev": 0.35, "unpaired_electrons": 2, "carriers": "some trapped elsewhere in the film"}], "unpaired_electrons_tried_in_either_method": [0, 2], "starts": {"HSE06": 3, "r²SCAN": 15}, "largest_force_ev_per_angstrom": 0.038, "relaxed_positions_of_atoms_that_moved_over_0.15_angstrom": {"O9": [3.72, 4.61, 3.94], "O15": [5.98, 10.95, 1.06], "O28": [7.35, 5.28, 1.73], "O33": [5.32, 3.02, 0.93], "O49": [9.66, 6.06, 10.52], "O52": [4.77, 1.77, 4.3], "O53": [9.59, 3.43, 9.58], "O59": [8.01, 2.0, 0.53], "O66": [2.32, 3.31, 0.47], "O69": [9.77, 3.52, 1.65], "Zr80": [7.29, 0.81, 10.15], "Zr83": [8.36, 4.11, 0.35], "Zr88": [5.76, 1.71, 2.47], "Ni109": [4.45, 3.93, 2.32]}}]}